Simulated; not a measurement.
{"material": "amorphous SiO₂/largely crystalline HfO₂ with an oxide layer of 50% Ba and 50% Y, at 3.6×10¹⁴ cations/cm²", "family": "thinner and thicker dipole layers between amorphous silica and largely crystalline hafnia", "design": {"dopant": "Y", "codopant": "Ba", "share": 50, "cations": 4}, "added_cations_1e14_per_cm2": {"Ba": 1.81, "Y": 1.81}, "method": "Learned potentials made this structure. NEP89 quenched the two films, and PET-MAD relaxed them, and then, with every mass set to 25 u, melted the middle of the stack at 5000 K, held it at 3200 K for 4.5 ps, cooled it to 1400 K in 9 ps and then to 100 K, and relaxed it. r²SCAN at 500 eV (PAW, Γ point, dipole correction) then relaxed it for up to 12 steps, towards 0.12 eV/Å. Atoms tagged 0 stayed where the potentials put them, and those tagged 2 moved as one body. The undoped stacks' and crystalline oxides' values were calculated beforehand in the DFT code, with the same PAW files. A threshold shift is the vacuum step of a blank, which is the same stack with a layer of HfO₂, less this stack's. The blank's layer has as many cations as this one. What HSE06 adds to the blank is taken from a blank with eight. No cell was tested for whether bonds still join the silica to the hafnia.", "check_against_measurements": "At this dose the method failed its check. With La, Al and Y, mean shifts from the blank were 0.165 V off, where predicting no shift gives 0.166, though the three came out in the measured order. From the stack with no layer, which wasn't the check's zero, they were 0.05 V off. The measured values were interpolated or scaled from other doses, and the other elements and quantities are unchecked at this one. No measured shift was compared for Ba. Measured with Y alone, in other stacks: −0.14 V for 0.1 nm of its oxide, and −0.22 V for 0.7 nm (Zheng et al., IEEE Transactions on Electron Devices, 2022).", "limits": "There is no silicon channel, gate metal or fixed charge, and the layer was put at the interface by hand. The potentials have no explicit long-range electrostatics. PET-MAD's energies favour large dipoles more than r²SCAN's do, so it probably exaggerates differences between layers. The slab's free faces can set its gap. The melt's height is fixed by an assumed volume for each oxide, which the added thickness mostly repeats.", "note": "This is one small glass. Its step scatters from glass to glass by 0.6 to 1.2 V, depending on the layer, so only the mean of many is a prediction. A state's shares are as the DFT code divides it among the atoms, and another division would give other shares.", "zero_of_the_shifts": "The blank only adds HfO₂ to HfO₂, which should shift nothing, yet its vacuum step lies 0.21 ± 0.05 V from that of the stack with no layer, for an unknown cause. So the zero of these shifts is unsure by about that much, and those from the blank were mostly more negative than the measured ones.", "threshold_shift_of_all_cells_V": {"mean": -0.535, "standard_error": 0.074, "cells": 128, "mean_from_the_stack_with_no_layer": -0.322}, "r2SCAN": {"vacuum_step_hafnia_less_silica_eV": -0.264, "slab_gap_eV": 4.255, "highest_filled_state_shares": {"O": 0.95, "Si": 0.0, "Hf": 0.05, "Ba": 0.0, "Y": 0.0}, "lowest_empty_state_shares": {"O": 0.59, "Si": 0.09, "Hf": 0.15, "Ba": 0.08, "Y": 0.09}, "threshold_shift_V": -1.374, "largest_force_left_eV_per_angstrom": 0.073, "dopants": {"Ba": {"effective_coordination_number": 6.26, "oxygen_bond_angstrom": 2.814, "share_of_its_oxygens_on_Si": 0.5, "share_of_its_oxygens_on_Hf": 0.71}, "Y": {"effective_coordination_number": 5.54, "oxygen_bond_angstrom": 2.278, "share_of_its_oxygens_on_Si": 0.8, "share_of_its_oxygens_on_Hf": 0.4}}, "Si_O_Si_bridges": 41, "oxygens_on_one_Si": 14, "O_O_bonds": 0}, "HSE06_on_that_structure": {"vacuum_step_hafnia_less_silica_eV": -0.337, "slab_gap_eV": 5.316}, "structure_from_the_learned_potentials": {"cell_angstrom": [10.5, 10.5, 28.0], "elements": "O O Si O Si O Si O O O O Si O Si O O Si O O O O O O Si O O O O Si O O O Si Si Si O O Si O O Si O Si O O Si Si O O Si O Si Si O Si Si O O O O O O O O O O O Si O O Si Si O O Hf Hf O O O Hf Hf O O O O Hf Hf O Hf O Hf Hf O O O O O O O Hf Hf O O O O O O O O O Hf Hf O O O Hf Hf O O Hf O Hf O O O O Hf O Hf Hf O Hf Hf O O O O O Hf O Hf O O O O O O O Ba Ba O Y Y", "tags": "000011001110110101010000001100001000010110110011101011110100011001001010111221221112122122212111212211112111122112121222212221112221122212121221111111111", "positions_angstrom": [[2.664, 7.051, 7.532], [5.564, 3.476, 8.004], [6.219, 0.589, 7.033], [2.446, 10.055, 8.943], [3.485, 5.23, 12.963], [8.035, 9.96, 10.239], [6.163, 3.412, 6.503], [1.375, 8.033, 5.499], [5.958, 8.114, 11.928], [6.638, 6.412, 10.102], [6.498, 7.413, 15.509], [8.824, 4.387, 7.321], [4.843, 5.82, 12.162], [1.364, 7.218, 17.0], [7.292, 1.156, 8.146], [0.536, 5.489, 10.825], [5.41, 6.345, 6.01], [4.142, 7.074, 9.919], [6.736, 7.254, 5.7], [0.18, 10.35, 10.15], [0.376, 8.959, 7.751], [8.032, 5.595, 8.001], [9.531, 3.603, 8.561], [0.558, 3.048, 8.583], [3.46, 4.846, 8.582], [6.916, 9.828, 6.299], [4.058, 4.229, 14.105], [5.938, 1.063, 10.57], [0.179, 8.973, 6.152], [4.008, 6.889, 5.315], [3.392, 2.081, 8.604], [5.607, 4.732, 5.686], [1.16, 4.065, 11.289], [7.649, 8.38, 6.491], [3.836, 6.4, 8.459], [9.908, 4.815, 6.18], [5.872, 1.86, 6.036], [0.088, 3.36, 13.938], [5.21, 6.528, 7.608], [1.151, 7.925, 9.962], [9.351, 0.39, 10.853], [7.77, 8.082, 8.101], [5.362, 6.906, 11.03], [9.099, 7.065, 10.022], [9.162, 8.438, 5.853], [3.307, 0.58, 7.981], [7.829, 6.781, 9.058], [1.548, 3.005, 14.553], [0.22, 3.258, 12.304], [0.934, 4.253, 6.075], [2.61, 4.346, 11.899], [4.21, 3.451, 8.867], [7.323, 0.912, 9.75], [6.696, 2.694, 12.39], [1.028, 9.338, 9.177], [5.316, 2.253, 11.588], [0.987, 2.714, 5.453], [4.705, 3.298, 10.462], [1.383, 4.032, 7.604], [1.86, 5.415, 5.442], [4.829, 0.07, 7.729], [1.233, 3.063, 10.021], [8.642, 1.757, 10.303], [2.594, 0.757, 6.526], [7.766, 3.491, 6.521], [1.558, 8.072, 15.57], [0.278, 0.039, 5.646], [2.464, 6.873, 5.912], [4.304, 1.747, 12.786], [0.528, 1.597, 7.835], [0.06, 7.021, 10.742], [1.073, 1.298, 6.305], [0.013, 6.311, 16.727], [7.255, 9.022, 17.536], [6.027, 7.206, 17.469], [2.463, 8.776, 22.264], [0.993, 8.779, 20.87], [9.381, 2.342, 14.297], [8.963, 8.787, 20.663], [2.465, 1.774, 22.263], [6.376, 3.274, 17.106], [4.775, 0.091, 19.064], [5.331, 5.259, 17.149], [1.317, 0.028, 22.684], [8.743, 7.715, 14.208], [2.464, 5.272, 22.261], [10.381, 3.526, 21.148], [10.04, 4.857, 14.211], [7.718, 5.278, 22.248], [3.762, 7.025, 22.634], [5.127, 7.027, 21.158], [9.297, 5.415, 18.249], [3.761, 0.025, 22.639], [7.975, 4.517, 17.015], [7.235, 10.178, 14.243], [2.574, 6.461, 13.485], [8.964, 1.777, 20.666], [2.535, 6.215, 17.454], [0.996, 5.275, 20.865], [5.125, 0.026, 21.161], [9.003, 8.655, 18.556], [0.033, 1.346, 16.837], [2.578, 3.508, 18.562], [9.929, 10.44, 19.057], [3.71, 8.78, 20.678], [2.469, 0.326, 18.0], [10.22, 7.102, 19.086], [5.164, 3.389, 18.944], [10.033, 3.618, 18.951], [6.239, 8.778, 20.865], [5.128, 3.526, 21.158], [3.68, 1.888, 18.47], [4.331, 2.342, 16.528], [6.241, 1.775, 20.871], [7.794, 6.803, 18.449], [10.382, 7.027, 21.147], [3.558, 9.06, 18.576], [9.014, 7.03, 22.616], [6.571, 0.024, 22.683], [7.716, 8.778, 22.25], [8.967, 5.279, 20.663], [7.923, 8.887, 15.601], [1.317, 3.527, 22.685], [9.012, 0.029, 22.626], [3.713, 1.773, 20.677], [1.59, 8.563, 17.941], [3.397, 2.302, 14.638], [2.517, 0.418, 15.16], [7.719, 1.776, 22.254], [10.379, 0.029, 21.151], [3.761, 3.522, 22.634], [7.654, 1.635, 13.811], [9.392, 1.788, 18.39], [6.241, 5.278, 20.864], [6.572, 3.53, 22.679], [1.32, 7.024, 22.679], [4.696, 7.083, 19.066], [9.012, 3.528, 22.619], [1.165, 10.281, 16.55], [3.713, 5.273, 20.678], [3.763, 5.091, 18.516], [0.995, 1.778, 20.869], [6.573, 7.028, 22.678], [7.533, 1.869, 17.859], [4.503, 8.556, 16.952], [6.7, 2.683, 15.178], [10.234, 7.677, 12.168], [9.694, 9.154, 16.618], [7.191, 5.187, 14.281], [4.011, 8.604, 14.431], [9.128, 0.194, 12.428], [0.364, 6.819, 14.161], [8.087, 8.69, 12.323]]}, "structure_after_r2SCAN": {"cell_angstrom": [10.5, 10.5, 28.0], "elements": "O O Si O Si O Si O O O O Si O Si O O Si O O O O O O Si O O O O Si O O O Si Si Si O O Si O O Si O Si O O Si Si O O Si O Si Si O Si Si O O O O O O O O O O O Si O O Si Si O O Hf Hf O O O Hf Hf O O O O Hf Hf O Hf O Hf Hf O O O O O O O Hf Hf O O O O O O O O O Hf Hf O O O Hf Hf O O Hf O Hf O O O O Hf O Hf Hf O Hf Hf O O O O O Hf O Hf O O O O O O O Ba Ba O Y Y", "tags": "000011001110110101010000001100001000010110110011101011110100011001001010111221221112122122212111212211112111122112121222212221112221122212121221111111111", "positions_angstrom": [[2.664, 7.051, 7.532], [5.564, 3.476, 8.004], [6.219, 0.589, 7.033], [2.446, 10.055, 8.943], [3.445, 5.311, 12.903], [8.04, 9.999, 10.205], [6.163, 3.412, 6.503], [1.375, 8.033, 5.499], [5.935, 8.206, 11.822], [6.61, 6.421, 10.075], [6.343, 7.581, 15.305], [8.824, 4.387, 7.321], [4.81, 5.909, 12.12], [1.248, 7.418, 16.834], [7.292, 1.156, 8.146], [0.499, 5.494, 10.769], [5.41, 6.345, 6.01], [4.118, 7.13, 9.885], [6.736, 7.254, 5.7], [0.184, 10.36, 10.118], [0.376, 8.959, 7.751], [8.032, 5.595, 8.001], [9.531, 3.603, 8.561], [0.558, 3.048, 8.583], [3.46, 4.846, 8.582], [6.916, 9.828, 6.299], [4.047, 4.315, 14.021], [5.942, 1.114, 10.546], [0.179, 8.973, 6.152], [4.008, 6.889, 5.315], [3.392, 2.081, 8.604], [5.607, 4.732, 5.686], [1.152, 4.089, 11.255], [7.649, 8.38, 6.491], [3.836, 6.4, 8.459], [9.908, 4.815, 6.18], [5.872, 1.86, 6.036], [0.024, 3.441, 13.885], [5.21, 6.528, 7.608], [1.15, 7.917, 9.932], [9.367, 0.416, 10.829], [7.77, 8.082, 8.101], [5.341, 6.968, 10.984], [9.073, 7.08, 10.017], [9.162, 8.438, 5.853], [3.307, 0.58, 7.981], [7.816, 6.78, 9.052], [1.493, 3.183, 14.519], [0.217, 3.28, 12.26], [0.934, 4.253, 6.075], [2.608, 4.402, 11.827], [4.21, 3.451, 8.867], [7.332, 0.95, 9.746], [6.69, 2.818, 12.295], [1.03, 9.337, 9.171], [5.313, 2.309, 11.553], [0.987, 2.714, 5.453], [4.695, 3.347, 10.442], [1.383, 4.032, 7.604], [1.86, 5.415, 5.442], [4.829, 0.07, 7.729], [1.246, 3.06, 10.008], [8.658, 1.786, 10.29], [2.594, 0.757, 6.526], [7.766, 3.491, 6.521], [1.435, 8.262, 15.4], [0.278, 0.039, 5.646], [2.464, 6.873, 5.912], [4.308, 1.79, 12.733], [0.528, 1.597, 7.835], [0.045, 7.03, 10.715], [1.073, 1.298, 6.305], [-0.085, 6.482, 16.536], [7.104, 9.207, 17.332], [5.877, 7.395, 17.268], [2.322, 8.987, 22.062], [0.852, 8.99, 20.668], [9.343, 2.383, 14.212], [8.823, 8.998, 20.461], [2.324, 1.985, 22.061], [6.263, 3.446, 16.965], [4.642, 0.289, 18.861], [5.206, 5.441, 16.962], [1.176, 0.238, 22.482], [8.659, 7.774, 14.114], [2.323, 5.483, 22.059], [10.24, 3.736, 20.946], [9.917, 4.922, 14.09], [7.577, 5.489, 22.046], [3.621, 7.236, 22.431], [4.986, 7.238, 20.956], [9.166, 5.607, 18.067], [3.62, 0.236, 22.436], [7.85, 4.695, 16.826], [7.154, 10.282, 14.063], [2.506, 6.519, 13.409], [8.823, 1.988, 20.464], [2.422, 6.411, 17.254], [0.855, 5.486, 20.663], [4.984, 0.237, 20.958], [8.846, 8.862, 18.374], [-0.098, 1.523, 16.645], [2.456, 3.706, 18.342], [9.803, 10.64, 18.856], [3.569, 8.991, 20.475], [2.333, 0.524, 17.802], [10.078, 7.31, 18.872], [5.033, 3.584, 18.757], [9.911, 3.825, 18.76], [6.098, 8.989, 20.662], [4.987, 3.736, 20.955], [3.539, 2.069, 18.302], [4.262, 2.465, 16.373], [6.101, 1.986, 20.669], [7.661, 6.998, 18.222], [10.242, 7.238, 20.944], [3.433, 9.259, 18.38], [8.874, 7.241, 22.414], [6.43, 0.235, 22.48], [7.576, 8.989, 22.047], [8.826, 5.49, 20.46], [7.805, 9.009, 15.434], [1.176, 3.738, 22.482], [8.872, 0.24, 22.424], [3.572, 1.984, 20.475], [1.463, 8.754, 17.778], [3.325, 2.406, 14.538], [2.405, 0.565, 14.983], [7.578, 1.986, 22.051], [10.238, 0.24, 20.948], [3.621, 3.733, 22.431], [7.596, 1.744, 13.733], [9.281, 1.992, 18.207], [6.101, 5.489, 20.661], [6.431, 3.741, 22.476], [1.179, 7.235, 22.477], [4.56, 7.295, 18.862], [8.871, 3.739, 22.417], [1.028, 10.457, 16.373], [3.572, 5.484, 20.475], [3.635, 5.283, 18.322], [0.854, 1.989, 20.666], [6.432, 7.239, 22.475], [7.412, 2.056, 17.731], [4.356, 8.75, 16.744], [6.638, 2.791, 15.056], [10.224, 7.727, 12.114], [9.565, 9.323, 16.447], [7.091, 5.323, 14.155], [3.871, 8.789, 14.234], [9.176, 0.197, 12.391], [0.282, 6.872, 14.101], [8.074, 8.73, 12.239]]}, "run_times": ["melt and quench of 2 cells with the learned potential PET-MAD, 64 runs (153 atoms): 1,870 to 5,090 s each on 4 vCPUs (AMD EPYC, Intel Xeon).", "r²SCAN relaxation, 128 runs (153 atoms): 103 to 1,250 s each on 16 vCPUs (AMD EPYC, Intel Xeon).", "HSE06 single point, 4 runs (153 atoms): 381 to 768 s each on 16 vCPUs (AMD EPYC, Intel Xeon)."]}